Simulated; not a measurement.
{"formula": "BaAgScTe3", "space_group": "P2_1/m", "property": "surface energy and band edges", "of": {"face": "(0 0 1)", "termination": "Te, with Te at 0.18 Å and Sc at 0.29 Å beneath it as cut"}, "method": {"name": "r²SCAN+rVV10 on a slab, with HSE06 for the band edges that are marked so", "program": "dft", "known_error": "In our tests on ten faces, ionisation energies were on average 0.4 eV off in HSE06 and 0.8 in r²SCAN, and up to 1.1 and 1.7 too low (MgO), and seven faces' affinities 0.3 and 0.4 eV off on average, and up to 0.9 and 1.2; the surface energy is untested."}, "notes": ["The cut breaks 5.2 Ba–Te (3.73 Å) and 5.2 Sc–Te (2.94 Å) bonds per nm², for the two new faces together.", "The slab is bare and stoichiometric. A learned potential (PET-OMat) chose its cut and starting positions, from which r²SCAN+rVV10 relaxed it, with its middle held. A reconstruction may have been missed.", "The remaining notes are on the crystal's structure and ground state.", "r²SCAN+rVV10 puts Cu's and Ag's filled d levels too high, so such a compound's gap is typically 0.6 to 1.1 eV too narrow, and can close.", "With spin–orbit coupling a gap in r²SCAN+rVV10 is usually too narrow, so it needn't be nearer the real one than the gap without."], "caution": "Some of these results are doubtful; see the notes after them.", "structure": {"cell": {"a": 8.789, "b": 4.396, "c": 10.037, "beta": 106.37}, "sites": [["Ag", "2e", 0.0779, 0.25, 0.0875], ["Ba", "2e", 0.2126, 0.25, 0.7603], ["Sc", "2e", 0.6805, 0.25, 0.6571], ["Te", "2e", 0.104, 0.25, 0.3727], ["Te", "2e", 0.549, 0.25, 0.3536], ["Te", "2e", 0.735, 0.25, 0.9583]], "relaxed_in": "r²SCAN+rVV10", "starting_structure": "a calculated one from the Alexandria database", "slab": {"atoms": 36, "thickness_A": 28.9, "surface_cell": {"a": 4.4, "b": 8.79, "gamma": 90.0}}}, "values": {"surface_energy_J_per_m2": 0.44, "ionisation_energy_eV": 5.08, "electron_affinity_eV": 4.51, "ionisation_energy_hse06_eV": 5.25, "electron_affinity_hse06_eV": 4.28, "gap_at_face_eV": 0.57, "tensile_surface_stress_averaged_over_directions_N_per_m": 1.1, "outer_atoms_move_out_from_slab_middle_A": {"Te": 0.04}}, "ground_state": {"method": "r²SCAN+rVV10", "program": "dft", "energy_above_hull_meV_per_atom": 0, "magnetic_order": "none"}, "notes_on_the_results": {"notes": ["Those differ slightly, which adds to the error of any difference between the runs, and can by itself fail a check.", "The values leave out spin–orbit coupling, which takes the crystal's gap from 0.57 to 0.40 eV, and can move both band edges."]}, "run_times": {"this_property": ["The learned potential PET-OMat, first guess at the structure, which DFT may not use (12 atoms): 11 s on 4 vCPUs (AMD EPYC).", "The learned potential PET-OMat, screening and relaxations of candidate slabs, 3 runs (at most 128 atoms): from 46 s (1 face) to 4.1 min (13 faces) on 16 vCPUs, summing to 5.7 min.", "r²SCAN+rVV10 relaxation in a fixed cell, 6 runs (cell with vacuum): from 34 s (24 atoms, 18 k-points, 5 steps) to 61 s (36 atoms, 12 k-points, 5 steps) on 16 vCPUs (AMD EPYC), summing to 4.6 min.", "r²SCAN+rVV10 single point, 9 runs: from 9 s (12 atoms, 84 k-points) to 49 s (36 atoms, 28 k-points, cell with vacuum) on 16 vCPUs (AMD EPYC), summing to 3.4 min.", "r²SCAN+rVV10 single point, 3 runs (24 atoms, 8 k-points, cell with vacuum): 31 to 40 s each on 4 vCPUs (AMD EPYC), summing to 1.8 min.", "r²SCAN+rVV10 single point with band energies, 3 runs (36 atoms, cell with vacuum): from 64 s (21 k-points, bands at 21 k-points) to 96 s (28 k-points, bands at 26 k-points) on 16 vCPUs (AMD EPYC), summing to 3.8 min.", "r²SCAN+rVV10 single point with band energies, 2 runs (12 atoms, 48 k-points, bands at 1 k-point): 15 to 17 s each on 4 vCPUs (AMD EPYC).", "HSE06 single point, 4 runs: from 39 s (12 atoms, 48 k-points) to 95 s (24 atoms, 8 k-points, cell with vacuum) on 16 vCPUs (AMD EPYC), summing to 5.1 min.", "HSE06 single point (12 atoms, 48 k-points): 2.9 min on 16 vCPUs (AMD EPYC).", "Together these used 6.9 vCPU-hours.", "These runs were for 3 cuts of its faces together."]}}